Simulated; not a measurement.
{"formula": "Sc3Au11", "space_group": "Immm", "property": "relaxed structure and formation energy", "method": {"name": "r²SCAN", "program": "our DFT code", "known_error": "On alloys and other crystals with few anions or none in our tests, it missed measured formation enthalpies by 0.05 eV per atom and volumes by 1.5% on average. Its competing phases and elements may have used any of our builds. Put on one zero, their energies agreed within 0.13 meV per atom in nine of ten, but about one magnetic run in fifty ended in another state."}, "notes": ["The values with spin–orbit coupling rest on a further run, with no atom moved. All the others leave it out. In our tests on six compounds, our DFT code and VASP differed by 0.01 eV per atom on average in the coupling's effect on the formation energy.", "The hull is built from a list of measured and predicted phases of these elements, in the same method. Most of those were relaxed by a learned potential and then loosely by DFT, which in a few left the potential's cell as it was.", "In our tests the cohesive energies of 22 transition metals missed by 0.4 eV per atom on average, and a compound carries its elements' errors in proportion.", "The states at the Fermi level are averaged over about 0.1 eV.", "A label such as Sc1 counts that element's sites, in the structure's order.", "The formation energy is relative to hcp Sc (ferromagnetic in r²SCAN, unlike the real metal; the moments lower that metal by about 40 meV per Sc atom) and fcc Au.", "Our list of phases has no other structure of this formula, so none was compared."], "caution": "Some of these results are doubtful; see the notes after them.", "values": {"formation_energy_eV_per_atom": -0.437, "energy_above_hull_meV_per_atom": 177, "cohesive_energy_eV_per_atom": 3.99, "band_gap_eV": 0.0, "states_at_fermi_level_per_eV_per_atom": 0.47, "unenhanced_sommerfeld_coefficient_mJ_per_K2_per_mol_of_atoms": 1.12, "density_g_per_cm3": 14.38, "volume_Å3_per_atom": 18.99, "magnetic_order": "none", "formation_energy_with_spin_orbit_eV_per_atom": -0.452, "band_gap_with_spin_orbit_eV": 0.0, "states_at_fermi_level_with_spin_orbit_per_eV_per_atom": 0.47, "dimensions_of_bonding": 3, "is_polar": false, "nearest_neighbours_Å": {"Au–Au": 2.72, "Sc–Au": 2.78}, "neighbours": {"Sc1": "8 Au at 2.78 Å [cube]", "Sc2": "12 Au at 2.86 to 3.41 Å and 2 Sc at 3.54 Å", "Au1": "8 Au (4 at 2.80 and 4 at 3.09 Å) and 4 Sc at 3.17 Å", "Au2": "8 Au (6 at 2.80 and 2 at 2.82 Å)", "Au3": "8 Au at 2.72 to 3.09 Å and 2 Sc at 2.86 Å", "Au4": "6 Au at 2.72 to 3.23 Å and 4 Sc (2 at 2.78 and 2 at 3.11 Å)"}, "lowest_mixture_of_other_formulas": [{"formula": "ScAu4", "space_group": "I4/m", "share_of_atoms": 0.893, "formation_energy_eV_per_atom": -0.582, "structure_is_from": "the Materials Project"}, {"formula": "ScAu2", "space_group": "I4/mmm", "share_of_atoms": 0.107, "formation_energy_eV_per_atom": -0.874, "structure_is_from": "the Materials Project"}], "energy_above_that_mixture_meV_per_atom": 177}, "structure": {"cell": {"a": 3.54, "b": 11.767, "c": 12.763}, "sites": [["Sc", "2a", 0, 0, 0], ["Sc", "4i", 0, 0, 0.2936], ["Au", "2d", 0.5, 0, 0.5], ["Au", "4h", 0, 0.1841, 0.5], ["Au", "8l", 0, 0.313, 0.1699], ["Au", "8l", 0, 0.3808, 0.3735]], "relaxed_in": "r²SCAN", "before_relaxation": {"source": "a guess, made by putting other elements into a known structure and scaling its cell", "space_group": "Immm", "cell": {"a": 4.386, "b": 9.22, "c": 13.044}, "sites": [["Sc", "2a", 0, 0, 0], ["Sc", "4i", 0, 0, 0.3092], ["Au", "2d", 0.5, 0, 0.5], ["Au", "4h", 0, 0.2108, 0.5], ["Au", "8l", 0, 0.2807, 0.1272], ["Au", "8l", 0, 0.3618, 0.3276]]}}, "notes_on_the_results": {"notes": ["DFT reaches this structure both by itself and after a learned potential has taken the relaxation's first steps. No distortion of lower symmetry was looked for, except any that an order of spins or orbitals brings, so the crystal may be unstable against one.", "The crystal's relaxation moved far from the starting structure.", "No lower state came from starting with parallel or opposed spins."]}, "run_times": {"relaxation_and_ground_state": ["The learned potential PET-MAD, first guess at the structure, which DFT may not use (14 atoms): 14 s on 4 vCPUs (AMD EPYC).", "Our DFT code, r²SCAN single point, 5 runs (14 atoms): from 22 s (40 k-points, spin-polarised) to 24 s (160 k-points, light settings) on 4 vCPUs (Intel Xeon), summing to 1.9 min.", "Our DFT code, r²SCAN single point, 9 runs: from 6 s (14 atoms, 135 k-points, spin-polarised, light settings) to 61 s (28 atoms, 80 k-points, spin-polarised, light settings) on 16 vCPUs, summing to 4.2 min.", "Our DFT code, r²SCAN relaxation, 2 runs (14 atoms): 7 s (81 k-points, 5 steps) and 30 s (192 k-points, 6 steps) on 16 vCPUs.", "Our DFT code, r²SCAN relaxation (14 atoms, 48 k-points, 14 steps): 71 s on 4 vCPUs (Intel Xeon).", "Our DFT code, r²SCAN single point with band energies (14 atoms, 192 k-points, bands at 177 k-points): 13 s on 16 vCPUs (AMD EPYC).", "Our DFT code, r²SCAN single point with density of states (14 atoms, 81 k-points, 648-point k-mesh for the density of states): 8 s on 16 vCPUs (AMD EPYC).", "Our DFT code, r²SCAN+SOC single point with density of states (14 atoms, 81 k-points, 648-point k-mesh for the density of states): 31 s on 16 vCPUs (AMD EPYC).", "Together these used 1.8 vCPU-hours."]}}